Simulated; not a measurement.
{"formula": "W2Co3Rh3", "space_group": "P-6m2", "property": "magnetic moments under pressure", "method": {"name": "r²SCAN, from cells of slightly less and more volume with the shape and atoms relaxed, at 0 K", "program": "dft", "known_error": "In our tests of r²SCAN on three strongly magnetic metals, the net moment's fall with pressure was within 12% of the measured one in two of them, but three times too small in YFe₂, and in 29 crystals whose d ln m/d ln V was 1 or more, another meta-GGA found no magnetic order in half, and typically differed by a factor of two in the rest."}, "notes": ["The values leave out spin–orbit coupling.", "The remaining notes are on the crystal's structure and ground state.", "r²SCAN puts the magnetic metals Cr, Fe and Co too low in energy beside many of their compounds, so one that has been made can seem unstable, most of all where that element is among its competing phases.", "r²SCAN can give a metal moments that are too large, or that the real one lacks, and can choose the wrong order."], "caution": "The crystal's structure or ground state is in some doubt; see the notes after the results.", "structure": {"cell": {"a": 5.321, "c": 4.25}, "sites": [["W", "1a", 0, 0, 0], ["W", "1d", "1/3", "2/3", 0.5], ["Co", "3j", 0.4979, 0.5021, 0], ["Rh", "3k", 0.8307, 0.1693, 0.5]], "relaxed_in": "r²SCAN", "starting_structure": "a calculated one from the Open Quantum Materials Database"}, "values": {"log_moment_slope_with_log_volume": 2.23, "hydrostatic_bulk_modulus_GPa": 263}, "ground_state": {"method": "r²SCAN", "program": "dft", "energy_above_hull_meV_per_atom": 86, "magnetic_order": "antiferromagnetic", "kind_of_order_is_decided_in_this_method": false}, "notes_on_the_results": {"notes": ["With 2% less and more volume (steps of 0.02 in ln V), and the shape and atoms relaxed, in the same magnetic order, the pressure changes by +5.52 and −5.02 GPa, which is a bulk modulus of 263 GPa. Each 1% of volume changes a by 0.32% and c by 0.36%.", "The integral of the spin density's size, which is 0.71 μB per atom, changes by −4.66% when squeezed and by +4.27% when stretched, so d ln m/d ln V is 2.23.", "The remaining notes are on the crystal's structure and ground state.", "The magnetic order is undecided, since the lowest states are too close to rank with confidence.", "In its magnetic order, a distortion shifts atoms by up to 0.02 Å, which is averaged out in the structure that is given."]}, "run_times": {"this_property": ["r²SCAN relaxation in a fixed cell, 6 runs (16 atoms, 432 k-points, spin-polarised): from 64 s (3 steps) to 2.3 min (4 steps) on 16 vCPUs (Intel Xeon), summing to 9.7 min."]}}